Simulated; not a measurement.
{"formula": "Ca4Bi0.467P1.533O", "space_group": "I4/mmm", "property": "random alloy", "of": {"alloy": "Ca4(Bi1-xPx)2O", "x": 0.767}, "method": {"name": "r²SCAN+rVV10 on a special quasirandom cell of 105 atoms, at 0 K and without the entropy of mixing; the gap is HSE06's without spin–orbit coupling, self-consistent on one k-point, plus what a dense mesh adds in the end members, and with degenerate band edges averaged", "program": "The DFT code, and icet 4.0 for the arrangement", "known_error": "In our tests on 56 compounds of Tl, Pb or Bi, HSE06 without spin–orbit coupling missed the measured gap by 0.5 eV on average, and was usually too wide; in 15 alloys, mostly of tetrahedral semiconductors, its bowing was 0.2 eV off on average."}, "notes": ["A point with no name holds a band edge of an end member, and in the alloy may lie on a valley's slope.", "The distances are means over each shared site's 9 nearest atoms.", "Coordinates of k are in the reciprocal axes of the conventional cell."], "values": {"band_gap_eV": 1.79, "band_gap_with_spin_orbit_eV": 1.52, "gap_type": "indirect", "valence_top_at": "Γ", "conduction_bottom_at": "zone-boundary point k = (0, 0, 1)", "least_direct_gap_eV": 2.06, "gaps_to_the_conduction_edge_at_other_points_eV": {"near k = (0, 0, 0.48)": 1.96}, "bowing_at_this_x_eV": 0.58, "bowing_with_spin_orbit_eV": 1.41, "end_members_gaps_in_this_structure_eV": {"Ca4Bi2O": 1.42, "Ca4P2O": 2.04}, "mixing_energy_meV_per_atom": 16.6, "interaction_parameter_eV_per_shared_site": 0.324, "formation_energy_eV_per_atom": -1.874, "density_g_per_cm3": 3.38, "volume_Å3_per_atom": 22.53, "volume_above_vegards_law_percent": 0.3, "mean_nearest_neighbour_distances_Å": {"Ca–Bi": 3.25, "Ca–P": 3.11}}, "structure": {"cell": {"a": 4.52, "c": 15.439}, "sites": [["Ca", "4c", 0, 0.5, 0], ["Ca", "4e", 0, 0, 0.1722], [{"Bi": 0.233, "P": 0.767}, "4e", 0, 0, 0.3632], ["O", "2a", 0, 0, 0]], "relaxed_in": "r²SCAN+rVV10", "starting_structure": "one between the relaxed Ca4Bi2O and Ca4P2O, both begun in the structure of Ca4Bi2O, which is a calculated one from the Materials Project"}, "ground_state": {"method": "r²SCAN+rVV10", "program": "dft", "energy_above_hull_meV_per_atom": 17}, "notes_on_the_results": {"notes": ["The gap with spin–orbit coupling is HSE06's, less the 0.27 eV that the coupling takes from r²SCAN+rVV10's gap in this cell.", "The structure is the supercell's average, in Ca4Bi2O's symmetry, and the atoms lie up to 0.32 Å from its sites. A learned potential took the relaxation's first steps, and DFT finished it.", "The formation energy is relative to fcc Ca, black P (measured enthalpies usually start from red P or else from white P, which lies higher), rhombohedral Bi and O₂ molecules."]}, "run_times": {"this_property": ["r²SCAN+rVV10 single point, 3 runs (7 atoms): from 3 s (36 k-points) to 7 s (243 k-points) on 4 vCPUs, summing to 15 s.", "r²SCAN+rVV10 relaxation (7 atoms, 75 k-points, 4 steps): 7 s on 4 vCPUs (Intel Xeon 6975P-C).", "r²SCAN+rVV10 single point with band energies, 3 runs (7 atoms, 75 k-points): from 4 s (bands at 12 k-points) to 10 s (bands at 39 k-points) on 4 vCPUs, summing to 19 s.", "r²SCAN+rVV10+SOC single point with band energies, 2 runs (7 atoms, 36 k-points): 10 s (with a search for the band edges over many further k-points) and 11 s (bands at 10 k-points) on 4 vCPUs.", "The learned potential PET-MAD, first guess at the structure, which DFT may not use (7 atoms): 11 s on 4 vCPUs (AMD EPYC).", "r²SCAN+rVV10 single point, 4 runs (7 atoms): from 8 s (243 k-points) to 16 s (120 k-points) on 4 vCPUs (Intel Xeon), summing to 49 s.", "r²SCAN+rVV10 relaxation (7 atoms, 75 k-points, 5 steps): 12 s on 4 vCPUs (Intel Xeon).", "r²SCAN+rVV10 relaxation (105 atoms, 2×2×2 k-mesh, 6 steps): 5.2 min on 16 vCPUs (Intel Xeon).", "r²SCAN+rVV10 single point with band energies, 6 runs (7 atoms): from 6 s (75 k-points, bands at 6 k-points) to 11 s (15 k-points, bands at 4 k-points) on 4 vCPUs (Intel Xeon), summing to 49 s.", "r²SCAN+rVV10 single point with band energies (105 atoms, 1 k-point, bands at 3 k-points): 40 s on 16 vCPUs (Intel Xeon).", "The learned potential PET-MAD, relaxations of the shaken end members, with the choice of their supercell (105 atoms): 58 s on 4 vCPUs (AMD EPYC).", "HSE06 single point with band energies, 4 runs (7 atoms, bands at 4 k-points): from 11 s (75 k-points) to 23 s (147 k-points) on 16 vCPUs (Intel Xeon), summing to 71 s.", "icet and the learned potential PET-MAD, search for a special quasirandom structure, and its relaxation to start DFT from (105 atoms): 66 s on 4 vCPUs (AMD EPYC).", "r²SCAN+rVV10+SOC single point with band energies, 2 runs (7 atoms, 15 k-points, bands at 4 k-points): 18 s each on 4 vCPUs (Intel Xeon).", "r²SCAN+rVV10+SOC single point with band energies (105 atoms, 1 k-point, bands at 2 k-points): 2.5 min on 16 vCPUs (Intel Xeon).", "HSE06 single point with unfolded bands (105 atoms, 1 k-point, bands at 3 k-points): 33 min on 32 vCPUs (Intel Xeon).", "Together these used 21 vCPU-hours.", "Of these, the runs added for a random alloy's supercell (methods run: r²SCAN+rVV10, a learned potential, HSE06, r²SCAN+rVV10+SOC) used 21 vCPU-hours.", "A calculation may also rest on runs that weren't added for it.", "Its runs, timed or not, include those on its pure end members."]}}